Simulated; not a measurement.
{"formula": "Mg5Ga4Bi", "space_group": "P4/mmm", "property": "Bader charges", "method": {"name": "r²SCAN, with Bader's analysis of the density", "program": "our DFT code", "known_error": "In our tests on over 100 crystals, our DFT code's and VASP's mean charges of an element differed by 0.01 e in the median, and by about 0.3 e at most, in perchlorates, where our DFT code's match a calculation with all the electrons."}, "notes": ["Sites are numbered by element in the order of the structure's list, and are given only where an element's atoms differ by 0.05 e or more.", "A Bader charge is not an oxidation state: in a salt it's usually smaller, and in an alloy it also counts how the atoms share the space.", "Our own script averages the atoms' charges, and gives any maximum of the density on a bond between two like atoms of a non-metal or metalloid to those atoms.", "Electrons between the atoms, as in an electride, count as an atom's unless the density has a maximum there.", "The values leave out spin–orbit coupling."], "values": {"mean_charges_e": {"Mg": 1.51, "Ga": -1.63, "Bi": -1.05}, "charges_of_unlike_sites_e": {"Mg1": 1.55, "Mg2": 1.54, "Mg3": 1.47, "Ga1": -1.54, "Ga2": -1.71}, "mean_basin_volumes_Å3": {"Mg": 7.2, "Ga": 32.0, "Bi": 39.5}}, "structure": {"cell": {"a": 3.308, "c": 18.587}, "sites": [["Mg", "1a", 0, 0, 0], ["Mg", "2g", 0, 0, 0.1839], ["Mg", "2g", 0, 0, 0.3699], ["Ga", "2h", 0.5, 0.5, 0.0915], ["Ga", "2h", 0.5, 0.5, 0.2777], ["Bi", "1d", 0.5, 0.5, 0.5]], "relaxed_in": "r²SCAN", "starting_structure": "a calculated one from the Alexandria database"}, "ground_state": {"method": "r²SCAN", "program": "our DFT code", "energy_above_hull_meV_per_atom": 114, "magnetic_order": "none"}, "run_times": {"this_property": ["Our DFT code, r²SCAN single point with Bader charges (10 atoms, 484 k-points): 23 s on 4 vCPUs (AMD EPYC)."]}}